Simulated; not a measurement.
{"formula": "Hf2MnRu", "space_group": "P4/mmm", "property": "orbital make-up of the electronic states", "method": {"name": "r²SCAN, with Löwdin's projections of the states", "program": "our DFT code", "known_error": "In our tests on 61 crystals, our DFT code and VASP agreed within 0.05 eV on a centre and 1 point on a share nine times in ten, but another choice of orbitals often changes a share by 10 to 60% of itself, and typically moves a centre by 0.1 eV, or by 0.3 for an early metal's d and 0.7 for a metal's p."}, "notes": ["Our DFT code projects the states on free atoms' orbitals, made orthogonal by Löwdin's method, and our own script averages over energy, so counts and shares are approximate.", "A shell's centre is the mean energy of the middle 80% of its filled states, over all its element's atoms, and its marks are the means around their 10% and 90% points. Its count includes its share of the bonds, so a formally empty shell has one too.", "Energies are from the Fermi level, and states are counted down to −12 eV, or −17 for Hf 5d. A shell may have gaps between its marks, so its centre is a mean and needn't be a level. Weight in a distant band can pull a mark far out, and the centre too.", "Densities of states are of both spins, and are converged to about 5%, except beside narrow peaks and in dips. Those at the Fermi level are averaged over about 0.1 eV, so beside a steep edge they take in its tail.", "The rest of the states lies in shells that aren't named, such as most elements' outer s, or in no orbital, as between the atoms. Most metals' empty p shells aren't projected on, so their neighbours' counts and shares take in part of that weight.", "These states are calculated without spin–orbit coupling, which would split Hf 5d.", "The remaining notes are on the crystal's structure and ground state.", "r²SCAN can give a metal moments that are too large, or that the real one lacks, and can choose the wrong order."], "caution": "The crystal's structure or ground state is in some doubt; see the notes after the results.", "structure": {"cell": {"a": 4.601, "c": 3.189}, "sites": [["Hf", "2e", 0, 0.5, 0.5], ["Mn", "1a", 0, 0, 0], ["Ru", "1c", 0.5, 0.5, 0]], "relaxed_in": "r²SCAN", "starting_structure": "a calculated one from the Alexandria database"}, "values": {"filled_shells": {"Hf 5d": {"electrons_per_atom": 3.0, "centre_eV": -2.53, "lower_mark_eV": -4.4, "upper_mark_eV": -0.6}, "Mn 3d": {"electrons_per_atom": 5.8, "centre_eV": -2.19, "lower_mark_eV": -3.6, "upper_mark_eV": -0.5}, "Ru 4d": {"electrons_per_atom": 7.4, "centre_eV": -2.78, "lower_mark_eV": -4.2, "upper_mark_eV": -1.5}}, "states_at_the_fermi_level_per_eV_per_atom": 0.62, "mean_states_per_eV_per_atom_in_ranges_from_the_fermi_level": {"−1.5 to 0 eV": 0.77, "−0.3 to 0 eV": 0.61, "0 to 0.3 eV": 0.72, "0 to 1.5 eV": 0.8}, "shares_at_the_fermi_level_percent": {"Mn 3d": 43, "Hf 5d": 33, "Ru 4d": 11, "the rest": 13}, "states_at_the_fermi_level_per_eV_per_atom_of_its_element": {"Hf 5d": 0.4, "Mn 3d": 1.06, "Ru 4d": 0.27}}, "ground_state": {"method": "r²SCAN", "program": "our DFT code", "energy_above_hull_meV_per_atom": 85, "magnetic_order": "antiferromagnetic"}, "notes_on_the_results": {"notes": ["Within 1.5 eV of the Fermi level the density of states, per eV and atom and averaged over about 0.1 eV, is highest (1.13) at −1.40 eV. Within 1.5 eV of the Fermi level it is lowest (0.54) at −0.85 eV.", "The remaining notes are on the crystal's structure and ground state.", "Against the structure on which the magnetic orders were first compared, the lowest one's relaxation strains the crystal by up to 1.5%."]}, "run_times": {"this_property": ["Our DFT code, r²SCAN single point with density of states (8 atoms, 396 k-points, 2,100-point k-mesh for the density of states, spin-polarised): 18 s on 16 vCPUs (AMD EPYC)."]}}